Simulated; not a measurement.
{"fragment": "CHCCCH", "formula": "C4H2", "face": "Mo(321)", "about": "Part of a network of reactions for the thermal atomic layer deposition of Mo on itself. The slab was cut from the crystal at rev-vdW-DF2's lattice (a = 3.149 Å), and is 8.2 Å thick, with its lowest 45% of atoms held. It has narrow (110) terraces, between close-packed steps. In rev-vdW-DF2's tests of this slab with Cl, CO and an adatom, a finer k-mesh than the energies' moved an energy of adsorption by up to 0.02 eV (0.9%), a wider cell (where the site was the same) by 0.010 eV (0.5%), and more held layers by 0.007 eV (0.4%), where the percentages are of those energies' mean size.", "method": "Plane-wave PAW DFT. rev-vdW-DF2 made the structures and vibrations, from starts that learned potentials proposed, and r²SCAN+rVV10, optB88-vdW and RPBE are single points on those structures. optB88-vdW is close kin to rev-vdW-DF2, so their agreement shows little, and RPBE has no dispersion, so it binds large fragments too weakly. A star marks what is adsorbed. Each fragment is alone in its cell on a clean face, where a film that grows is crowded and rough. Energies are electronic, with no zero-point energy unless they say so. The slab is Mo66, with its lowest 30 atoms held, in a cell of 1.11 nm² by 25 Å, with a dipole correction. Its k-mesh is 2×2 shifted for structures and 3×3 for energies, which are extrapolated from a Gaussian smearing of 0.2 eV. Each energy had a search for lower electronic states. rev-vdW-DF2's also tested for a magnet, and the other methods have spin only where it found one. Free molecules and solids were relaxed in rev-vdW-DF2 too, in cells and meshes of their own, and each method has one cutoff for them and the slab. Atoms count as bonded within 1.22 times the sum of their covalent radii plus 0.1 Å, and hollows of different stacking aren't told apart. Wavenumbers are with the slab held still, so by the reduced mass the stretch of a bond to one of its atoms is too low, by up to about half where that atom is much the lighter.", "search": "The learned potential PET-MAD relaxed 112 starts, which were made by docking it at random sites. It then tried 64 changes to the lowest. Another learned potential relaxed 144 more starts. DFT relaxed 5 of the proposed structures.", "known_errors": ["Against 9 binding energies of H, O and small molecules on Ru, Rh and Ir, derived from measurements, the mean absolute error was 0.33 eV (29% of the mean size) in rev-vdW-DF2, 0.49 (43%) in r²SCAN+rVV10, 0.33 (29%) in optB88-vdW and 0.29 (25%) in RPBE. In rev-vdW-DF2, all of them were too strong. RPBE's error is mostly that of NH₃ and two alkanes, which it binds too weakly or not at all. In rev-vdW-DF2, 7 differences between them of over 0.2 eV (0.61 on average) were 25% off, and 100% had the right sign. So rev-vdW-DF2 missed our pass mark (0.2 eV and 25%, with differences under 50% off and 85% right in sign). Trends between faces are barely tested. No measured case had a halogen, a precursor or a large ligand, or was on Mo or a compound.", "A random 75 early fragments were searched again, about three times as hard and from another seed. In rev-vdW-DF2 that found a state over 0.1 eV lower (3% of a mean formation energy) in 6 of them, by at most 0.8 eV. The larger ones among them had had about 50 to 65 starts on PET-MAD, where later ones have 112."], "first_starts_that_became_something_else_on_PET-MAD": {"C2H2* + C2*": 1}, "adsorption_energy_eV": {"reaction": "CHCCCH(g) → CHCCCH*", "rev-vdW-DF2": -5.7, "r²SCAN+rVV10": -6.17, "optB88-vdW": -5.38, "RPBE": -4.49, "range": "1.68 eV, 31% of their mean size (0.79 eV without RPBE)", "signs": "agree"}, "formation_energy_eV": {"reaction": "4 CH4(g) → CHCCCH* + 7 H2(g)", "rev-vdW-DF2": 3.16, "r²SCAN+rVV10": 3.56, "optB88-vdW": 3.33, "RPBE": 4.53, "range": "1.37 eV, 38% of their mean size (0.40 eV without RPBE)", "signs": "agree"}, "desorption": {"about": "Whole, by detailed balance with an ideal gas, assuming that every collision sticks with no barrier, on 15 sites a nm². It may react sooner. The adsorbate's atoms vibrate harmonically on a rigid slab, with imaginary modes and those under 50 cm⁻¹ raised to that, which understates the entropy of what is loosely bound.", "°C": [200, 300, 400], "rev-vdW-DF2_zero_point_change_on_adsorbing_eV": 0.02, "free_energy_of_adsorption_at_10_Pa_eV": {"rev-vdW-DF2": [-4.37, -4.08, -3.8], "r²SCAN+rVV10": [-4.85, -4.56, -4.28], "optB88-vdW": [-4.05, -3.77, -3.48], "RPBE": [-3.16, -2.87, -2.59]}, "log10_rate_constant_per_s": {"rev-vdW-DF2": [-42.5, -31.9, -24.5], "r²SCAN+rVV10": [-47.6, -36.1, -28.1], "optB88-vdW": [-39.1, -29.1, -22.1], "RPBE": [-29.6, -21.3, -15.4], "range": [18.0, 14.8, 12.7], "range_without_RPBE": [8.5, 7.0, 6.0]}}, "in_rev-vdW-DF2": {"bonded": "C to 2 Mo; C to 3 Mo (×3)", "bonds_to_the_slab_Å": {"C1–Mo(s)": [2.15, 2.23], "C3–Mo(s)": [2.19, 2.3, 2.39], "C4–Mo(s)": [2.18, 2.23, 2.27], "C5–Mo(s)": [2.23, 2.24, 2.36]}, "own_bonds_Å": {"C1–H2": 1.09, "C1–C3": 1.38, "C3–C4": 1.42, "C4–C5": 1.43, "C5–H6": 1.1}, "bader_charge_e": -1.93, "bader_charges_e": {"C1": -0.47, "H2": 0.07, "C3": -0.47, "C4": -0.54, "C5": -0.57, "H6": 0.06}, "work_function_eV": {"clean": 4.45, "with_it": 4.3}, "d_band_centre_of_the_bonded_atoms_when_clean_eV": -0.18, "largest_move_of_a_slab_atom_Å": 0.18, "wavenumbers_cm-1": "228 272 282 322 362 417 424 440 576 673 714 747 930 986 1161 1446 2985 3048", "poses_and_their_eV_above_it_on_the_structures_mesh": [["C to 2 Mo; C to 3 Mo (×3)", 0.0], ["C to 4 Mo (×2); H to 1 Mo; C to 3 Mo (×2)", 0.24], ["C to 3 Mo (×4)", 0.35], ["C to 3 Mo (×4)", 0.41], ["C to 3 Mo (×4)", 0.54]], "structure_Å": "C1 0.00 0.00 1.62; H2 0.05 0.02 2.71; C3 0.79 0.71 0.73; C4 1.73 1.73 0.45; C5 2.63 2.71 0.98; H6 2.77 2.79 2.07; Mo(s) -1.50 0.39 0.14; Mo(s) 0.57 -1.48 0.06; Mo(s) 0.60 1.19 -1.40; Mo(s) 3.57 1.61 -0.73; Mo(s) 1.49 3.70 -0.67; Mo(s) 4.36 4.02 0.03"}, "run_times": ["a search for a fragment's poses with the learned potential PET-MAD (72 atoms): 437 s on 16 vCPUs (Intel Xeon).", "relaxations with a learned potential, and not DFT (72 atoms): 18 s on one shared H100.", "rev-vdW-DF2 relaxation of a slab, 6 runs (66 to 72 atoms): 29 to 280 s each on 16 vCPUs (AMD EPYC, Intel Xeon).", "rev-vdW-DF2 single point on a slab, with a search for lower electronic states, 3 runs (66 to 72 atoms): 16 to 300 s each on 16 vCPUs (AMD EPYC).", "r²SCAN+rVV10 single point on a slab, with a search for lower electronic states, 2 runs (66 to 72 atoms): 117 to 206 s each on 16 vCPUs (AMD EPYC, Intel Xeon).", "optB88-vdW single point on a slab, with a search for lower electronic states, 2 runs (66 to 72 atoms): 36 to 157 s each on 16 vCPUs (AMD EPYC, Intel Xeon).", "RPBE single point on a slab, with a search for lower electronic states, 2 runs (66 to 72 atoms): 34 to 60 s each on 16 vCPUs (AMD EPYC).", "rev-vdW-DF2 force constants of an adsorbate by finite differences in the DFT code (72 atoms): 489 s on 16 vCPUs (AMD EPYC)."]}